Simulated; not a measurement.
{"subject": "Diffusion of the Ti vacancy along the (131) twin boundary of TiSi2 (C54)", "series": ["Vacancies, alone or with a guest, diffusing along the (131) twin boundary of TiSi2 (C54), in which the moving element changes", "Diffusion of the Ti vacancy along grain boundaries of TiSi2 (C54), in which the boundary changes"], "method": "Plane-wave PAW r²SCAN, at a cutoff of 360 eV, with no spin–orbit coupling, zero-point energy, tunnelling or entropy. The periodic cell has 144 sites and one defect, 8.3 Å from its images. Its size is fixed, as are the atoms at its second boundary, 13.7 Å away. The perfect crystal's cell has 96 sites, and meshes that are about as dense. A learned potential proposed the defect's forms and the hops between them, some of several atoms at once, within about 4.5 Å of the boundary. An optimiser of ours then relaxed on r²SCAN's forces the forms that might be lowest, and the forms and saddles of the lowest routes, aiming at 0.03 eV/Å, on 5 k-points and with a Gaussian smearing of 0.25 eV. Those runs had no spin. Hops in which atoms pass from site to site in a ring round the cell, or that take an antisite about half its width from the rest of the defect, were left out. Each relaxed hop was traced from end to end, in steps that move no atom by more than about 1 Å, so a short one may have no points but its ends and its top. No frequencies were calculated. Each energy is a single point on 27 k-points, with a search for lower electronic states, extrapolated from a smearing of 0.15 eV. There the program solves a few k-points and interpolates to the rest, and the search's trials take a coarser mesh. The other methods are such single points on r²SCAN's deciding structures, on 27 k-points, scaled to their own volume of TiSi2: PBEsol (330 eV, lengths × 0.996) and RPBE (330 eV, lengths × 1.0114). Lengths, charges and moments are r²SCAN's. A route is a chain of hops that carries the defect on without end, at least partly along the named direction, and its migration barrier is its highest point over that defect's lowest form. Either element could hop into the vacancy, making antisites near it (up to three in the search's starts), so the defect is any such group that lacks one Ti atom, and it travels whole. Routes that need a second vacancy are left out. The clean boundary has the crystal's composition, and a strongly bound defect may mean that a real one doesn't. Each migration barrier counts from the lowest state in its own cell, so where the boundary binds the mover it can have a higher one than the crystal and still carry more.", "known_errors": "In random cases without a gap, a second search, twice as hard and on another potential, changed the easiest direction's value by 0.03 eV on average (2% of the mean value), and by over 0.1 eV in 4 of 32, and the other direction's by 0.02 eV on average (1% of the mean value), and by over 0.1 eV in 3 of 32. In tests, mostly of metals' grain boundaries, a new search in a cell of about twice the area changed the easiest direction's value by 0.15 eV on average (8% of the mean value), and by over 0.1 eV in 7 of 12, and the other direction's by 0.13 eV on average (6% of the mean value), and by over 0.1 eV in 3 of 11. One ordered boundary or interface at 0 K isn't a real one, which is more disordered and has many routes. ", "lab_check": "Too few measurements could be compared to pass or fail our migration barriers in conducting compounds. The mean error of r²SCAN was 1.56 eV for 3 loosely measured activation energies of guests in films of TiN (205% of their size, with all of ours too high). Such measurements disagree widely, and a film may have open gaps between its grains.", "clean_boundary": {"method": "r²SCAN", "crystal": "C54", "disorientation_deg": 66.71, "energy_J_m2": 0.543, "excess_volume_A": -0.03, "work_of_separation_J_m2": 3.09, "roomiest_hole_radius_A": 1.89, "roomiest_hole_radius_in_the_bulk_A": 1.74, "repeat_in_coincidence_cells": 1, "found_by": "A search of 1,175 trials on interatomic potentials, ranked by the learned PET-MAD, varied the grains' slide, the boundary's number of atoms and its repeat, at the crystal's composition. r²SCAN relaxed the lowest candidates, and this is the lowest of those that ended soundly, or the simplest that ties with it."}, "doubts": ["Some of these results are doubtful; see the notes after them."], "in_the_perfect_crystal": [{"defect": "the Ti vacancy", "searched": {"PET-MAD": {"starts": 228, "forms": 192, "paths": 189}, "r²SCAN": {"forms": 6, "paths": 1, "further_tops_looked_at": 2}}, "forms": [{"form": "A", "emptiest_Ti_site_before_it_was_emptied": {"neighbours_A": {"Si": [2.55, 2.55, 2.55, 2.55, 2.74, 2.74, 2.74, 2.74, 2.78, 2.78], "Ti": [3.19, 3.19, 3.19, 3.19]}, "next_atom_beyond_those_A": 4.18, "Voronoi_volume_A3": 14.0}, "nearest_atom_to_that_site_now_A": 2.42, "over_the_lowest_form_eV": {"r²SCAN": 0.0}}, {"form": "B", "antisites": ["Si on Ti, 2.5 Å from the empty site"], "element_of_the_empty_site": "Si", "emptiest_Si_site_before_it_was_emptied": {"neighbours_A": {"Si": [2.52, 2.52, 2.67, 2.79, 2.79, 3.19, 3.19, 3.19, 3.19], "Ti": [2.55, 2.55, 2.74, 2.74, 2.78]}, "next_atom_beyond_those_A": 4.18, "Voronoi_volume_A3": 13.9}, "nearest_atom_to_that_site_now_A": 2.52, "over_the_lowest_form_eV": {"r²SCAN": 1.98}}, {"form": "C", "antisites": ["Si on Ti, 2.7 Å from the empty site"], "element_of_the_empty_site": "Si", "emptiest_Si_site_before_it_was_emptied": {"neighbours_A": {"Si": [2.52, 2.52, 2.67, 2.79, 2.79, 3.19, 3.19, 3.19, 3.19], "Ti": [2.55, 2.55, 2.74, 2.74, 2.78]}, "next_atom_beyond_those_A": 4.18, "Voronoi_volume_A3": 13.9}, "nearest_atom_to_that_site_now_A": 2.48, "over_the_lowest_form_eV": {"r²SCAN": 2.3}}, {"form": "D", "antisites": ["Si on Ti, 2.8 Å from the empty site"], "element_of_the_empty_site": "Si", "emptiest_Si_site_before_it_was_emptied": {"neighbours_A": {"Si": [2.52, 2.52, 2.67, 2.79, 2.79, 3.19, 3.19, 3.19, 3.19], "Ti": [2.55, 2.55, 2.74, 2.74, 2.78]}, "next_atom_beyond_those_A": 4.18, "Voronoi_volume_A3": 13.9}, "nearest_atom_to_that_site_now_A": 2.48, "over_the_lowest_form_eV": {"r²SCAN": 2.45}}, {"form": "E", "antisites": ["Si on Ti, 2.5 Å from the empty site"], "atoms_between_sites": ["Si"], "element_of_the_empty_site": "Si", "emptiest_Si_site_before_it_was_emptied": {"neighbours_A": {"Si": [2.52, 2.52, 2.67, 2.79, 2.79, 3.19, 3.19, 3.19, 3.19], "Ti": [2.55, 2.55, 2.74, 2.74, 2.78]}, "next_atom_beyond_those_A": 4.18, "Voronoi_volume_A3": 13.9}, "nearest_atom_to_that_site_now_A": 1.44, "host_atoms_well_off_their_sites": 1, "over_the_lowest_form_eV": {"r²SCAN": 2.48}}, {"form": "F", "antisites": ["Si on Ti, 4.2 Å from the empty site"], "element_of_the_empty_site": "Si", "emptiest_Si_site_before_it_was_emptied": {"neighbours_A": {"Si": [2.52, 2.52, 2.67, 2.79, 2.79, 3.19, 3.19, 3.19, 3.19], "Ti": [2.55, 2.55, 2.74, 2.74, 2.78]}, "next_atom_beyond_those_A": 4.18, "Voronoi_volume_A3": 13.9}, "nearest_atom_to_that_site_now_A": 2.41, "over_the_lowest_form_eV": {"r²SCAN": 2.76}}], "main_hops": [{"hop": 1, "between_forms": ["A", "A"], "atoms_that_move_A": [["Ti", 3.28]], "Ti_at_the_top": {"neighbours_A": {"Si": [2.4, 2.4, 2.46, 2.46]}, "next_atom_beyond_those_A": 3.06, "Voronoi_volume_A3": 18.0, "Bader_charge_e": 1.21}, "top_over_its_two_ends_eV": {"r²SCAN": [3.84, 3.84]}, "top_over_the_lowest_form_eV": {"r²SCAN": 3.84}}], "lowest_route_in_any_direction": {"hops_in_a_repeat": 2, "repeat_A": 5.92, "highest_hop": 1, "migration_barrier_eV": {"r²SCAN": 3.84, "PBEsol": 3.84, "RPBE": 3.57}}}], "at_the_boundary": [{"defect": "the Ti vacancy", "searched": {"PET-MAD": {"starts": 790, "forms": 258, "paths": 1021}, "r²SCAN": {"forms": 19, "paths": 15, "further_tops_looked_at": 9}}, "forms": [{"form": "A", "emptiest_Ti_site_before_it_was_emptied": {"height_A": 1.81, "neighbours_A": {"Si": [2.49, 2.51, 2.57, 2.64, 2.7, 2.71, 2.73, 2.81, 2.83, 2.84]}, "next_atom_beyond_those_A": 3.13, "Voronoi_volume_A3": 14.3}, "nearest_atom_to_that_site_now_A": 2.19, "over_the_lowest_form_eV": {"r²SCAN": 0.0}}, {"form": "B", "emptiest_Ti_site_before_it_was_emptied": {"height_A": 0.96, "neighbours_A": {"Si": [2.52, 2.57, 2.57, 2.59, 2.59, 2.65, 2.71, 2.74, 2.77]}, "next_atom_beyond_those_A": 3.11, "Voronoi_volume_A3": 14.2}, "nearest_atom_to_that_site_now_A": 2.35, "over_the_lowest_form_eV": {"r²SCAN": 0.32}}, {"form": "C", "emptiest_Ti_site_before_it_was_emptied": {"height_A": 1.34, "neighbours_A": {"Si": [2.5, 2.54, 2.55, 2.56, 2.6, 2.63, 2.69, 2.72, 2.78], "Ti": [3.11, 3.13, 3.16, 3.18, 3.25]}, "next_atom_beyond_those_A": 4.08, "Voronoi_volume_A3": 14.0}, "nearest_atom_to_that_site_now_A": 2.36, "over_the_lowest_form_eV": {"r²SCAN": 0.68}}, {"form": "D", "emptiest_Ti_site_before_it_was_emptied": {"height_A": 4.19, "neighbours_A": {"Si": [2.54, 2.54, 2.55, 2.55, 2.71, 2.74, 2.74, 2.75, 2.77, 2.9], "Ti": [3.18, 3.18, 3.18, 3.19]}, "next_atom_beyond_those_A": 3.99, "Voronoi_volume_A3": 14.1}, "nearest_atom_to_that_site_now_A": 2.41, "over_the_lowest_form_eV": {"r²SCAN": 0.88}}, {"form": "E", "emptiest_Ti_site_before_it_was_emptied": {"height_A": 2.62, "neighbours_A": {"Si": [2.51, 2.55, 2.56, 2.57, 2.69, 2.72, 2.74, 2.75, 2.8, 2.85], "Ti": [3.11, 3.19, 3.22, 3.23]}, "next_atom_beyond_those_A": 4.09, "Voronoi_volume_A3": 14.1}, "nearest_atom_to_that_site_now_A": 2.36, "over_the_lowest_form_eV": {"r²SCAN": 1.01}}, {"form": "F", "emptiest_Ti_site_before_it_was_emptied": {"height_A": 0.41, "neighbours_A": {"Si": [2.55, 2.56, 2.6, 2.62, 2.62, 2.66, 2.67, 2.7, 2.74, 2.78], "Ti": [3.14, 3.16, 3.25, 3.25]}, "next_atom_beyond_those_A": 4.14, "Voronoi_volume_A3": 14.0}, "nearest_atom_to_that_site_now_A": 2.39, "over_the_lowest_form_eV": {"r²SCAN": 1.16}}, {"form": "G", "antisites": ["Si on Ti, 2.7 Å from the empty site"], "atoms_between_sites": ["Si"], "element_of_the_empty_site": "Si", "emptiest_Si_site_before_it_was_emptied": {"height_A": 0.92, "neighbours_A": {"Si": [2.45, 2.53, 2.54, 2.76, 2.92], "Ti": [2.51, 2.55, 2.65, 2.81]}, "next_atom_beyond_those_A": 3.17, "Voronoi_volume_A3": 14.2}, "nearest_atom_to_that_site_now_A": 2.05, "over_the_lowest_form_eV": {"r²SCAN": 1.26}}, {"form": "H", "antisites": ["Si on Ti, 2.7 Å from the empty site"], "element_of_the_empty_site": "Si", "emptiest_Si_site_before_it_was_emptied": {"height_A": 0.45, "neighbours_A": {"Si": [2.45, 2.54, 2.56, 2.61, 2.94, 2.98], "Ti": [2.57, 2.67, 2.69, 2.73]}, "next_atom_beyond_those_A": 3.15, "Voronoi_volume_A3": 14.1}, "nearest_atom_to_that_site_now_A": 2.23, "over_the_lowest_form_eV": {"r²SCAN": 1.97}}, {"form": "I", "antisites": ["Si on Ti, 2.7 Å from the empty site"], "element_of_the_empty_site": "Si", "emptiest_Si_site_before_it_was_emptied": {"height_A": 0.4, "neighbours_A": {"Si": [2.51, 2.68, 2.72, 2.98, 3.13], "Ti": [2.52, 2.59, 2.6, 2.62, 2.71, 2.74]}, "next_atom_beyond_those_A": 3.17, "Voronoi_volume_A3": 14.1}, "nearest_atom_to_that_site_now_A": 2.45, "over_the_lowest_form_eV": {"r²SCAN": 2.04}}, {"form": "J", "antisites": ["Si on Ti, 4.0 Å from the empty site", "Ti on Si, 2.7 Å from the empty site"], "element_of_the_empty_site": "Ti", "emptiest_Ti_site_before_it_was_emptied": {"height_A": 1.81, "neighbours_A": {"Si": [2.49, 2.51, 2.57, 2.64, 2.7, 2.71, 2.73, 2.81, 2.83, 2.84]}, "next_atom_beyond_those_A": 3.13, "Voronoi_volume_A3": 14.3}, "nearest_atom_to_that_site_now_A": 2.07, "over_the_lowest_form_eV": {"r²SCAN": 2.42}}, {"form": "K", "antisites": ["Si on Ti, 4.0 Å from the empty site", "Ti on Si, 2.5 Å from the empty site"], "element_of_the_empty_site": "Ti", "emptiest_Ti_site_before_it_was_emptied": {"height_A": 0.96, "neighbours_A": {"Si": [2.52, 2.57, 2.57, 2.59, 2.59, 2.65, 2.71, 2.74, 2.77]}, "next_atom_beyond_those_A": 3.11, "Voronoi_volume_A3": 14.2}, "nearest_atom_to_that_site_now_A": 2.28, "over_the_lowest_form_eV": {"r²SCAN": 2.48}}, {"form": "L", "emptiest_Ti_site_before_it_was_emptied": {"height_A": 0.41, "neighbours_A": {"Si": [2.55, 2.56, 2.6, 2.62, 2.62, 2.66, 2.67, 2.7, 2.74, 2.78], "Ti": [3.14, 3.16, 3.25, 3.25]}, "next_atom_beyond_those_A": 4.14, "Voronoi_volume_A3": 14.0}, "nearest_atom_to_that_site_now_A": 2.15, "host_atoms_well_off_their_sites": 2, "over_the_lowest_form_eV": {"r²SCAN": 2.76}}, {"form": "M", "emptiest_Ti_site_before_it_was_emptied": {"height_A": 0.41, "neighbours_A": {"Si": [2.55, 2.56, 2.6, 2.62, 2.62, 2.66, 2.67, 2.7, 2.74, 2.78], "Ti": [3.14, 3.16, 3.25, 3.25]}, "next_atom_beyond_those_A": 4.14, "Voronoi_volume_A3": 14.0}, "nearest_atom_to_that_site_now_A": 2.09, "over_the_lowest_form_eV": {"r²SCAN": 2.85}}], "main_hops": [{"hop": 1, "between_forms": ["L", "M"], "atoms_that_move_A": [["Si", 1.28], ["Si", 1.03]], "Si_at_the_top": {"height_A": 1.01, "neighbours_A": {"Si": [2.43, 2.48, 2.6, 2.79, 2.87, 2.94], "Ti": [2.6, 2.63]}, "next_atom_beyond_those_A": 3.13, "Voronoi_volume_A3": 15.6, "Bader_charge_e": -0.36}, "top_over_its_two_ends_eV": {"r²SCAN": [0.23, 0.14]}, "top_over_the_lowest_form_eV": {"r²SCAN": 2.99}}, {"hop": 2, "between_forms": ["K", "J"], "atoms_that_move_A": [["Si", 2.64], ["Si", 2.28]], "Si_at_the_top": {"height_A": 0.12, "neighbours_A": {"Si": [2.31, 2.36, 2.45, 2.63], "Ti": [2.55, 2.61, 2.68]}, "next_atom_beyond_those_A": 3.22, "Voronoi_volume_A3": 15.2, "Bader_charge_e": -0.51}, "top_over_its_two_ends_eV": {"r²SCAN": [0.76, 0.82]}, "top_over_the_lowest_form_eV": {"r²SCAN": 3.24}}, {"hop": 3, "between_forms": ["B", "C"], "atoms_that_move_A": [["Ti", 2.96]], "Ti_at_the_top": {"height_A": 0.15, "neighbours_A": {"Si": [2.39, 2.44, 2.45]}, "next_atom_beyond_those_A": 2.79, "Voronoi_volume_A3": 17.3, "Bader_charge_e": 1.24}, "top_over_its_two_ends_eV": {"r²SCAN": [3.12, 2.76]}, "top_over_the_lowest_form_eV": {"r²SCAN": 3.44}}, {"hop": 4, "between_forms": ["I", "K"], "atoms_that_move_A": [["Ti", 2.32]], "Ti_at_the_top": {"height_A": 0.46, "neighbours_A": {"Si": [2.43, 2.56, 2.65, 2.75, 3.02, 3.06], "Ti": [2.85, 2.94]}, "next_atom_beyond_those_A": 3.14, "Voronoi_volume_A3": 18.1, "Bader_charge_e": 1.22}, "top_over_its_two_ends_eV": {"r²SCAN": [1.4, 0.97]}, "top_over_the_lowest_form_eV": {"r²SCAN": 3.45}}, {"hop": 5, "between_forms": ["B", "L"], "atoms_that_move_A": [["Ti", 2.22], ["Si", 1.39], ["Si", 0.92], ["Si", 0.83]], "Ti_at_the_top": {"height_A": 0.48, "neighbours_A": {"Si": [2.53, 2.55, 2.56, 2.57, 2.6, 2.74]}, "next_atom_beyond_those_A": 3.11, "Voronoi_volume_A3": 17.1, "Bader_charge_e": 1.29}, "top_over_its_two_ends_eV": {"r²SCAN": [3.15, 0.71]}, "top_over_the_lowest_form_eV": {"r²SCAN": 3.47}}, {"hop": 6, "between_forms": ["A", "C"], "atoms_that_move_A": [["Ti", 3.19]], "Ti_at_the_top": {"height_A": 1.71, "neighbours_A": {"Si": [2.42, 2.47, 2.49, 2.52, 2.75, 3.01]}, "next_atom_beyond_those_A": 3.07, "Voronoi_volume_A3": 17.6, "Bader_charge_e": 1.24}, "top_over_its_two_ends_eV": {"r²SCAN": [3.57, 2.89]}, "top_over_the_lowest_form_eV": {"r²SCAN": 3.57}}, {"hop": 7, "between_forms": ["B", "F"], "atoms_that_move_A": [["Ti", 3.27]], "Ti_at_the_top": {"height_A": 0.35, "neighbours_A": {"Si": [2.39, 2.51, 2.58, 2.58, 2.69, 2.93], "Ti": [2.76]}, "next_atom_beyond_those_A": 3.09, "Voronoi_volume_A3": 16.9, "Bader_charge_e": 1.23}, "top_over_its_two_ends_eV": {"r²SCAN": [3.35, 2.52]}, "top_over_the_lowest_form_eV": {"r²SCAN": 3.67}}, {"hop": 8, "between_forms": ["M", "H"], "atoms_that_move_A": [["Ti", 3.12], ["Si", 2.57], ["Si", 2.06]], "Ti_at_the_top": {"height_A": 0.99, "neighbours_A": {"Si": [2.44, 2.51, 2.55, 2.68, 2.88, 2.9], "Ti": [2.62]}, "next_atom_beyond_those_A": 3.1, "Voronoi_volume_A3": 17.4, "Bader_charge_e": 1.18}, "top_over_its_two_ends_eV": {"r²SCAN": [0.88, 1.75]}, "top_over_the_lowest_form_eV": {"r²SCAN": 3.72}}], "lowest_route_along_[10-1]": {"hops_in_a_repeat": 7, "repeat_A": {"[10-1]": 4.88, "normal to [10-1]": 0.0}, "highest_hop": 6, "migration_barrier_eV": {"r²SCAN": 3.57, "PBEsol": 3.53, "RPBE": 3.25}}, "lowest_route_along_the_normal_to_[10-1]": {"hops_in_a_repeat": 5, "repeat_A": {"[10-1]": 1.38, "normal to [10-1]": 7.48}, "highest_hop": 8, "migration_barrier_eV": {"r²SCAN": 3.72, "PBEsol": 3.8, "RPBE": 3.5}}}], "result": {"in the perfect crystal": {"migration_barrier_eV": {"r²SCAN": 3.84, "PBEsol": 3.84, "RPBE": 3.57}}, "along [10-1]": {"migration_barrier_eV": {"r²SCAN": 3.57, "PBEsol": 3.53, "RPBE": 3.25}}, "along the normal to [10-1]": {"migration_barrier_eV": {"r²SCAN": 3.72, "PBEsol": 3.8, "RPBE": 3.5}}, "segregation_energy_eV_negative_if_bound": {"r²SCAN": -1.21, "PBEsol": -1.15, "RPBE": -1.1}, "easiest_top_over_the_lowest_state_in_the_perfect_crystal_eV": {"r²SCAN": 2.36, "PBEsol": 2.37, "RPBE": 2.14}, "easiest_direction_less_the_perfect_crystal_eV": {"r²SCAN": -0.28, "PBEsol": -0.32, "RPBE": -0.32}, "agreement": "The methods agree on the sign. In r²SCAN, PBEsol and RPBE the migration barrier is lower along the boundary. They span 0.04 eV, or 12% of the largest.", "with_the_segregation_energy_counted": {"about": "That difference plus the segregation energy is the change in the activation energy of the flux that this defect carries, while it's dilute and in equilibrium with the perfect crystal. A strongly bound one soon fills its sites, and then gains less. Another defect may carry more.", "easiest_direction_less_the_perfect_crystal_eV": {"r²SCAN": -1.49, "PBEsol": -1.47, "RPBE": -1.43}, "agreement": "The methods agree on the sign. In r²SCAN, PBEsol and RPBE that flux has a lower activation energy along the boundary. They span 0.06 eV, or 4% of the largest."}, "log10_rates": {"about": "The common logarithm of (kT/h) exp(−E/kT), per second, with that migration barrier as E. The prefactor is assumed, and entropies and correlation are left out, so it may be off by a few powers of ten. It's for a defect that is already there.", "at_100_C": {"easiest direction": {"r²SCAN": -35.3, "PBEsol": -34.8, "RPBE": -31.0, "spread": 4.3}, "perfect crystal": {"r²SCAN": -39.0, "PBEsol": -39.0, "RPBE": -35.3, "spread": 3.7}}, "at_400_C": {"easiest direction": {"r²SCAN": -13.6, "PBEsol": -13.3, "RPBE": -11.2, "spread": 2.4}, "perfect crystal": {"r²SCAN": -15.6, "PBEsol": -15.6, "RPBE": -13.6, "spread": 2.0}}}}, "structures": {"of": "the Ti vacancy, at the boundary, relaxed in r²SCAN", "cell_A": [[6.2638, 7.4844, 0.0], [-3.5063, 7.4844, 0.0], [0.0, 0.0, 27.4326]], "boundary_at_z_A": 13.72, "symbols": "Si Si Si Si Si Si Si Si Si Si Si Si Si Si Si Si Ti Ti Ti Ti Ti Ti Ti Ti Si Si Si Si Si Si Si Si Si Si Si Si Si Si Si Si Si Si Si Si Si Si Si Si Si Si Si Si Si Si Si Si Si Si Si Si Si Si Si Si Si Si Si Si Si Si Si Si Si Si Si Si Si Si Si Si Si Si Si Si Si Si Si Si Si Si Si Si Si Si Si Si Si Si Si Si Si Si Si Si Ti Ti Ti Ti Ti Ti Ti Ti Ti Ti Ti Ti Ti Ti Ti Ti Ti Ti Ti Ti Ti Ti Ti Ti Ti Ti Ti Ti Ti Ti Ti Ti Ti Ti Ti Ti Ti Ti Ti", "lowest_form_A": [[5.22, 5.35, 0.4], [2.6, 0.58, 0.45], [0.2, 0.77, 0.92], [3.83, 3.39, 1.12], [1.33, 4.38, 25.55], [2.51, 1.89, 25.68], [2.54, 6.44, 25.9], [4.92, 1.69, 26.01], [6.6, 12.84, 0.4], [3.98, 8.06, 0.45], [1.58, 8.26, 0.92], [5.21, 10.88, 1.12], [2.71, 11.86, 25.55], [3.89, 9.37, 25.68], [3.92, 13.92, 25.9], [6.3, 9.17, 26.01], [1.4, 2.96, 0.41], [2.74, 5.87, 0.96], [4.99, 6.91, 25.63], [3.79, 4.06, 26.09], [2.78, 10.45, 0.41], [4.12, 13.36, 0.96], [6.37, 14.4, 25.63], [5.17, 11.55, 26.09], [2.58, 1.94, 2.67], [1.44, 4.5, 2.73], [3.88, 4.82, 3.24], [2.68, 7.36, 3.3], [1.41, 5.98, 4.98], [3.76, 1.03, 5.03], [1.31, 1.36, 5.52], [5.03, 3.88, 5.58], [3.74, 2.49, 7.24], [2.58, 5.02, 7.31], [5.02, 5.36, 7.81], [2.47, 0.42, 7.9], [2.58, 6.52, 9.55], [4.9, 1.56, 9.61], [2.44, 1.84, 10.16], [1.31, 4.42, 10.14], [4.9, 3.01, 11.89], [3.74, 5.61, 11.98], [3.41, 0.93, 12.2], [1.33, 5.81, 12.29], [1.05, 2.09, 14.02], [3.67, 6.93, 14.17], [6.07, 6.74, 14.6], [2.44, 4.12, 14.84], [3.7, 5.56, 16.38], [4.84, 3.01, 16.44], [2.4, 2.67, 16.92], [3.59, 0.14, 16.99], [4.86, 1.51, 18.67], [2.51, 6.47, 18.72], [4.96, 6.13, 19.2], [1.24, 3.6, 19.28], [2.51, 5.0, 20.92], [3.68, 2.46, 21.01], [1.24, 2.12, 21.51], [3.78, 7.08, 21.57], [3.67, 0.98, 23.24], [1.36, 5.95, 23.27], [3.81, 5.59, 23.77], [4.95, 3.08, 23.83], [3.95, 9.43, 2.67], [2.82, 11.98, 2.73], [5.26, 12.31, 3.24], [4.06, 14.85, 3.3], [2.78, 13.46, 4.97], [5.14, 8.51, 5.02], [2.69, 8.84, 5.52], [6.41, 11.37, 5.58], [5.13, 9.96, 7.23], [3.95, 12.52, 7.31], [6.39, 12.86, 7.8], [3.86, 7.9, 7.88], [3.96, 13.96, 9.5], [6.26, 8.99, 9.61], [3.82, 9.36, 10.09], [2.68, 11.89, 10.15], [6.3, 10.63, 11.84], [5.12, 13.15, 11.97], [5.31, 8.42, 12.18], [2.71, 13.35, 12.28], [2.46, 9.63, 14.13], [5.07, 14.43, 14.14], [7.47, 14.21, 14.64], [3.82, 11.6, 14.82], [5.09, 13.06, 16.35], [6.22, 10.49, 16.4], [3.78, 10.16, 16.92], [4.98, 7.63, 16.99], [6.24, 9.0, 18.66], [3.88, 13.96, 18.7], [6.33, 13.62, 19.21], [2.62, 11.09, 19.27], [3.89, 12.49, 20.92], [5.06, 9.95, 21.0], [2.62, 9.6, 21.5], [5.16, 14.56, 21.57], [5.05, 8.47, 23.24], [2.74, 13.44, 23.27], [5.19, 13.08, 23.77], [6.32, 10.56, 23.83], [5.13, 6.97, 2.62], [5.02, 2.37, 3.24], [2.59, 3.51, 5.0], [3.85, 6.37, 5.55], [0.04, 0.01, 7.26], [1.3, 2.88, 7.89], [3.75, 4.02, 9.56], [5.01, 6.86, 10.15], [2.47, 3.45, 12.4], [4.86, 4.54, 14.12], [3.56, 1.66, 14.64], [1.15, 0.54, 16.3], [1.25, 5.13, 16.96], [3.68, 3.98, 18.7], [2.42, 1.12, 19.24], [6.22, 7.47, 20.97], [4.96, 4.6, 21.54], [2.51, 3.46, 23.24], [1.23, 0.61, 23.86], [6.51, 14.45, 2.63], [6.4, 9.85, 3.24], [3.97, 10.99, 5.0], [5.23, 13.85, 5.54], [1.41, 7.5, 7.29], [2.68, 10.36, 7.84], [5.12, 11.49, 9.54], [6.41, 14.37, 10.13], [2.61, 8.08, 11.96], [3.86, 10.93, 12.36], [6.25, 12.04, 14.12], [4.92, 9.13, 14.64], [2.52, 8.02, 16.34], [2.63, 12.63, 16.92], [5.06, 11.47, 18.68], [3.8, 8.61, 19.24], [7.6, 14.96, 20.98], [6.34, 12.09, 21.54], [3.89, 10.95, 23.23], [2.61, 8.09, 23.86]], "top_of_the_easiest_route_A": [[5.22, 5.35, 0.4], [2.6, 0.58, 0.45], [0.2, 0.77, 0.92], [3.83, 3.39, 1.12], [1.33, 4.38, 25.55], [2.51, 1.89, 25.68], [2.54, 6.44, 25.9], [4.92, 1.69, 26.01], [6.6, 12.84, 0.4], [3.98, 8.06, 0.45], [1.58, 8.26, 0.92], [5.21, 10.88, 1.12], [2.71, 11.86, 25.55], [3.89, 9.37, 25.68], [3.92, 13.92, 25.9], [6.3, 9.17, 26.01], [1.4, 2.96, 0.41], [2.74, 5.87, 0.96], [4.99, 6.91, 25.63], [3.79, 4.06, 26.09], [2.78, 10.45, 0.41], [4.12, 13.36, 0.96], [6.37, 14.4, 25.63], [5.17, 11.55, 26.09], [2.6, 1.95, 2.66], [1.47, 4.5, 2.73], [3.91, 4.84, 3.22], [2.71, 7.37, 3.28], [1.47, 6.0, 4.95], [3.82, 1.03, 4.99], [1.37, 1.37, 5.47], [5.09, 3.92, 5.55], [3.86, 2.5, 7.2], [2.67, 5.05, 7.28], [5.11, 5.41, 7.8], [2.57, 0.38, 7.77], [2.69, 6.52, 9.51], [5.11, 1.56, 9.57], [2.68, 1.8, 9.7], [1.41, 4.4, 10.04], [4.81, 3.12, 11.82], [3.76, 5.45, 11.92], [4.13, 0.82, 12.46], [1.41, 5.85, 12.38], [0.88, 1.98, 14.25], [3.51, 6.86, 14.16], [5.93, 6.69, 14.7], [2.33, 4.04, 14.78], [3.57, 5.5, 16.39], [4.73, 2.96, 16.49], [2.28, 2.64, 16.96], [3.49, 0.09, 17.06], [4.78, 1.49, 18.7], [2.43, 6.43, 18.74], [4.87, 6.1, 19.25], [1.16, 3.57, 19.31], [2.45, 4.98, 20.94], [3.62, 2.44, 21.02], [1.19, 2.1, 21.53], [3.73, 7.06, 21.6], [3.64, 0.97, 23.26], [1.33, 5.94, 23.28], [3.78, 5.58, 23.78], [4.92, 3.07, 23.84], [3.98, 9.43, 2.66], [2.84, 11.99, 2.73], [5.29, 12.32, 3.21], [4.08, 14.85, 3.27], [2.84, 13.49, 4.96], [5.2, 8.53, 5.0], [2.75, 8.87, 5.49], [6.46, 11.39, 5.53], [5.21, 10.0, 7.2], [4.04, 12.56, 7.28], [6.49, 12.89, 7.76], [3.94, 7.92, 7.86], [4.03, 13.98, 9.46], [6.44, 9.14, 9.62], [4.02, 9.47, 10.06], [2.76, 11.94, 10.17], [6.25, 10.96, 11.75], [5.08, 13.23, 12.0], [5.62, 8.66, 12.33], [2.68, 13.36, 12.35], [2.29, 9.47, 14.0], [4.9, 14.45, 14.15], [7.32, 14.16, 14.75], [3.73, 11.53, 14.86], [4.98, 13.0, 16.38], [6.09, 10.45, 16.47], [3.67, 10.11, 16.96], [4.85, 7.57, 17.04], [6.15, 8.97, 18.69], [3.8, 13.92, 18.74], [6.25, 13.59, 19.25], [2.54, 11.06, 19.3], [3.83, 12.46, 20.94], [5.0, 9.92, 21.02], [2.57, 9.58, 21.53], [5.1, 14.54, 21.6], [5.02, 8.46, 23.25], [2.7, 13.42, 23.28], [5.16, 13.07, 23.78], [6.3, 10.55, 23.85], [5.15, 6.97, 2.62], [5.05, 2.38, 3.22], [2.65, 3.52, 4.99], [3.91, 6.4, 5.53], [0.11, 0.06, 7.25], [1.39, 2.91, 7.75], [3.84, 4.01, 9.52], [5.1, 6.94, 10.19], [1.98, 1.95, 12.01], [4.81, 4.46, 14.16], [3.4, 1.64, 14.76], [1.03, 0.47, 16.41], [1.14, 5.09, 16.99], [3.6, 3.95, 18.73], [2.33, 1.09, 19.28], [6.16, 7.45, 20.99], [4.9, 4.58, 21.56], [2.48, 3.45, 23.25], [1.2, 0.6, 23.88], [6.53, 14.46, 2.62], [6.43, 9.86, 3.22], [4.02, 11.01, 4.98], [5.29, 13.87, 5.49], [1.52, 7.52, 7.23], [2.78, 10.41, 7.81], [5.2, 11.6, 9.48], [6.52, 14.43, 10.16], [3.0, 8.04, 11.81], [3.84, 10.93, 12.38], [6.17, 11.99, 14.15], [4.73, 9.06, 14.74], [2.41, 7.97, 16.39], [2.52, 12.59, 16.94], [4.98, 11.44, 18.72], [3.71, 8.57, 19.28], [7.54, 14.94, 21.0], [6.28, 12.07, 21.56], [3.86, 10.94, 23.25], [2.58, 8.08, 23.87]]}, "notes_on_the_results": {"doubts": ["For the Ti vacancy, at the boundary: in this narrow cell it can travel through its periodic image, by a closed row of displaced atoms or by leaving a part of itself behind, which is no lone defect's route. Such forms, and the hops whose proposed paths do so, were set aside. ", "For the Ti vacancy, at the boundary: its highest hop along the normal to [10-1] moves 3 atoms at once, by 7.8 Å in all, in a cell only 8.3 Å wide, so its barrier may depend on that width."]}, "run_times": ["search for forms and paths on the learned potential PET-MAD, 2 runs (143 atoms): 2,041 to 6,764 s each on 16 vCPUs (Intel Xeon).", "r²SCAN relaxations of forms, paths and saddles in the DFT code, 44 runs (95 to 143 atoms): 134 to 2,262 s each on 8 vCPUs (AMD EPYC, AMD EPYC 9755, Intel Xeon).", "search for forms and paths on the learned potential PET-MAD, 12 runs (95 to 143 atoms): 3 to 1,914 s each on 8 vCPUs (AMD EPYC, Intel Xeon).", "r²SCAN single point, with a search for lower electronic states, in the DFT code, 21 runs (143 atoms): 28 to 45 s each on one H100.", "PBEsol stresses of the perfect crystal, for its lattice, in the DFT code (6 atoms): 76 s on 16 vCPUs (AMD EPYC).", "PBEsol single point, with a search for lower electronic states, in the DFT code, 4 runs (143 atoms): 18 to 33 s each on one H100.", "RPBE stresses of the perfect crystal, for its lattice, in the DFT code (6 atoms): 59 s on 16 vCPUs (AMD EPYC).", "RPBE single point, with a search for lower electronic states, in the DFT code, 4 runs (143 atoms): 18 to 30 s each on one H100.", "r²SCAN single point, with a search for lower electronic states, in the DFT code (144 atoms): 28 s on one H200.", "PBEsol single point, with a search for lower electronic states, in the DFT code (144 atoms): 19 s on one H200.", "RPBE single point, with a search for lower electronic states, in the DFT code (144 atoms): 22 s on one H200.", "r²SCAN single point, with a search for lower electronic states, in the DFT code, 8 runs (95 to 96 atoms): 209 to 499 s each on 8 vCPUs (AMD EPYC, Intel Xeon).", "PBEsol single point, with a search for lower electronic states, in the DFT code, 3 runs (95 to 96 atoms): 115 to 444 s each on 8 vCPUs (AMD EPYC, Intel Xeon).", "RPBE single point, with a search for lower electronic states, in the DFT code, 3 runs (95 to 96 atoms): 99 to 141 s each on 8 vCPUs (AMD EPYC, Intel Xeon)."]}